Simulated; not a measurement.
{"formula": "V4OF11", "space_group": "P1", "property": "orbital make-up of the electronic states", "method": {"name": "r²SCAN+U (U = 1 eV on V), with Löwdin's projections of the states", "program": "our DFT code", "known_error": "In our tests on eleven compounds of Cr to Ni, VASP's U, which acts on other orbitals than our DFT code's, gave the d states 1 to 9 points more of the valence edge, in one made the lowest empty state another band's, and moved the d states' centre up by up to 0.4 eV and the anion's p down by up to 0.6 in the five where those were compared, while another choice of orbitals often changes a share by 10 to 60% of itself."}, "notes": ["Our DFT code projects the states on free atoms' orbitals, made orthogonal by Löwdin's method, and our own script averages over energy, so counts and shares are approximate.", "A shell's centre is the mean energy of the middle 80% of its filled states, over all its element's atoms, and its marks are the means around their 10% and 90% points. Its count includes its share of the bonds, so a formally empty shell has one too.", "What a shell has below the lowest energy that is counted, as in the 2s bands of N, O and F, is left out, so its count can be short.", "Energies are from the valence-band top, and states are counted down to −12 eV. A shell may have gaps between its marks, so its centre is a mean and needn't be a level. Weight in a distant band can pull a mark far out, and the centre too.", "The U lowers the filled states of the shell that it acts on and raises the empty ones, so these figures depend on its size.", "The shares of the highest filled and the lowest empty state are means over any states that are degenerate with them. Those within 0.3 eV can differ, since a flatter band nearby can outweigh that state.", "The rest of the states lies in shells that aren't named, such as most elements' outer s, or in no orbital, as between the atoms. Most metals' empty p shells aren't projected on, so their neighbours' counts and shares take in part of that weight.", "The remaining notes are on the crystal's structure and ground state.", "In our tests on five chlorides and bromides, the gap in r²SCAN with a U was up to 1.5 eV too narrow. We have tested no fluoride, whose gap may be several eV too narrow.", "r²SCAN+U can choose the wrong magnetic order, or give one to a crystal that really has none."], "caution": "The crystal's structure or ground state is in some doubt; see the notes after the results.", "structure": {"cell": {"a": 5.064, "b": 5.336, "c": 17.003, "alpha": 88.67, "beta": 81.93, "gamma": 61.59}, "sites": [["V", "1a", 0, 0, 0], ["V", "1a", -0.0009, 0.4947, 0.4983], ["V", "1a", 0.2327, 0.3501, 0.1201], ["V", "1a", 0.2509, 0.8719, 0.6254], ["V", "1a", 0.4951, 0.7387, 0.2459], ["V", "1a", 0.5039, 0.2601, 0.7575], ["V", "1a", 0.7439, 0.6185, 0.872], ["V", "1a", 0.7475, 0.1165, 0.3719], ["O", "1a", 0.0838, 0.1678, 0.0841], ["O", "1a", 0.5637, 0.411, 0.8313], ["F", "1a", 0.016, 0.1856, 0.5626], ["F", "1a", -0.0135, 0.8023, 0.4333], ["F", "1a", 0.0069, 0.6917, 0.0636], ["F", "1a", 0.0673, 0.9576, 0.2778], ["F", "1a", 0.0616, 0.4629, 0.7824], ["F", "1a", 0.0658, 0.6648, 0.5899], ["F", "1a", 0.4309, 0.7784, 0.9632], ["F", "1a", 0.4244, 0.5688, 0.1564], ["F", "1a", 0.4234, 0.0856, 0.6648], ["F", "1a", 0.4271, 0.2813, 0.4655], ["F", "1a", 0.4891, 0.0526, 0.1844], ["F", "1a", 0.5073, 0.4283, 0.31], ["F", "1a", 0.5011, 0.938, 0.8129], ["F", "1a", 0.4941, 0.5434, 0.6822], ["F", "1a", 0.5725, 0.7126, 0.5313], ["F", "1a", 0.5644, 0.9015, 0.3383], ["F", "1a", 0.5683, 0.2226, 0.0324], ["F", "1a", 0.9262, 0.8414, 0.9093], ["F", "1a", 0.9326, 0.3258, 0.4052], ["F", "1a", 0.9331, 0.5205, 0.2134], ["F", "1a", 0.9229, 0.0175, 0.7174], ["F", "1a", 0.9842, 0.3108, 0.9335]], "relaxed_in": "r²SCAN+U (U = 1 eV on V)", "starting_structure": "a calculated one from the Materials Project"}, "values": {"filled_shells": {"V 3d": {"electrons_per_atom": 2.9, "centre_eV": -3.07, "lower_mark_eV": -6.8, "upper_mark_eV": -0.3}, "O 2p": {"electrons_per_atom": 4.6, "centre_eV": -4.22, "lower_mark_eV": -6.2, "upper_mark_eV": -3.2}, "F 2p": {"electrons_per_atom": 5.6, "centre_eV": -5.23, "lower_mark_eV": -6.9, "upper_mark_eV": -3.9}}, "shares_within_0.3_eV_of_the_valence_band_top_percent": {"V 3d": 79, "F 2p": 19, "the rest": 2}, "shares_within_0.3_eV_of_the_conduction_band_bottom_percent": {"V 3d": 87, "F 2p": 9, "O 2p": 3, "the rest": 1}, "shares_of_the_highest_filled_state_percent": {"V 3d": 77, "F 2p": 20, "the rest": 3}, "shares_of_the_lowest_empty_state_percent": {"V 3d": 89, "F 2p": 7, "O 2p": 3, "the rest": 1}, "other_spins_edge_below_the_valence_band_top_eV": 3.16, "other_spins_edge_above_the_conduction_band_bottom_eV": 1.16, "top_and_bottom_have_opposite_spins": false}, "ground_state": {"method": "r²SCAN+U", "program": "our DFT code", "energy_above_hull_meV_per_atom": 2, "magnetic_order": "ferromagnetic", "kind_of_order_is_decided_in_this_method": false}, "notes_on_the_results": {"notes": ["The remaining notes are on the crystal's structure and ground state.", "The magnetic order is undecided, since the lowest states are too close to rank with confidence.", "The electrons with a U may settle in several states, and this is the lowest that a search found in this cell."]}, "run_times": {"this_property": ["Our DFT code, r²SCAN+U single point with density of states (32 atoms, 126 k-points, 624-point k-mesh for the density of states, spin-polarised): 10 min on 16 vCPUs (AMD EPYC)."]}}